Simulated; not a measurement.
{"formula": "Cs2AgInCl6", "space_group": "Fm-3m", "property": "the band gap as a Kohn–Sham gap plus an explicit derivative discontinuity", "method": {"name": "the GLLB-SC potential, starting from the crystal as relaxed in r²SCAN+rVV10", "program": "GPAW 26.7.0", "run_in": "GLLB-SC", "in_general": "Kuisma and colleagues' potential (2010) models exact exchange, and jumps when an electron is added. It runs self-consistently on the ground state's structure, in any antiferromagnetic order, without spin–orbit coupling. Against measured gaps (Tran and Blaha's list, 2017), at measured cells, ours err by 0.35 eV without bias for 29 common s–p semiconductors. They average 0.8 eV too high for 19 wide-gap insulators, and 0.9 too low for four copper(I) compounds. GPAW gives the levels and the discontinuity, and our own scripts find the band edges. Any check in JDFTx uses pseudopotentials from an atomic solver of our own, since it can't read GPAW's files."}, "values": {"band_gap_in_GLLB-SC_in_eV": 2.46, "excess_of_the_least_direct_gap_over_the_band_gap_in_GLLB-SC_in_eV": 0}, "structure": {"cell": {"a": 10.423}, "sites": [["Cs", "8c", 0.25, 0.25, 0.25], ["Ag", "4a", 0, 0, 0], ["In", "4b", 0.5, 0.5, 0.5], ["Cl", "24e", 0.2576, 0, 0]], "relaxed_in": "r²SCAN+rVV10", "starting_structure": "a measured one from the Crystallography Open Database"}, "notes_on_the_results": {"notes": ["Band gap in GLLB-SC, by GPAW, on the structure that r²SCAN+rVV10 gave: 2.46 eV, direct, at Γ.", "The Kohn–Sham levels lie 1.72 eV apart, and the derivative discontinuity raises the empty ones by 0.74 eV.", "Band gap in r²SCAN+rVV10 itself, by our DFT code in the ground state: 1.54 eV, direct, at Γ."]}, "run_times": {"this_calculation": ["GPAW, GLLB-SC ground state and band-edge search (10 atoms, 3×3×3 k-mesh): 2.8 min on 16 vCPUs (Intel Xeon)."]}}